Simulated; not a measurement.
{"formula": "Fr2PaI6", "space_group": "Fm-3m", "property": "band gap", "method": {"name": "HSE06, without phonons or spin–orbit coupling", "program": "dft", "known_error": "We have no test on such magnets, and in our tests on four magnetic dioxides of actinides HSE06 missed the measured gap by 0.3 eV on average."}, "notes": ["Whether the gap is direct is judged in the zone of the magnetic cell, which is twice as large as the crystal's primitive cell and folds its bands.", "Spin–orbit coupling, which is left out, splits a partly filled f shell, and may change this gap markedly.", "The remaining notes are on the crystal's structure and ground state.", "Nearly all the compounds of Fr from which the hull is built are copies of like elements' compounds, so a missing competing phase is likelier than usual.", "Few compounds of Pa have been made, so a missing competing phase is likelier than usual.", "A partly filled 5f shell has several states in r²SCAN, and a calculation can end in one that is up to 0.1 eV per atom above the lowest, with another gap and another ranking of the magnetic orders.", "r²SCAN puts the filled 5f levels of protactinium too high and the empty ones too low, so the real gap may be much wider than r²SCAN's, as it was by 1.5 to 2 eV in our tests of three dioxides.", "r²SCAN+rVV10 can choose the wrong magnetic order, or give one to a crystal that really has none."], "caution": "The crystal's structure or ground state is in some doubt; see the notes after the results.", "structure": {"cell": {"a": 11.926}, "sites": [["Fr", "8c", 0.25, 0.25, 0.25], ["Pa", "4a", 0, 0, 0], ["I", "24e", 0.2536, 0, 0]], "relaxed_in": "r²SCAN+rVV10", "starting_structure": "a guess, made by putting other elements into another crystal's structure, with its cell estimated from like compounds, by learned potentials and a fit to DFT's volumes"}, "values": {"band_gap_eV": 3.21, "gap_type": "direct", "least_direct_gap_eV": 3.21, "band_gap_with_spin_orbit_eV": null}, "ground_state": {"method": "r²SCAN+rVV10", "program": "dft", "energy_above_hull_meV_per_atom": 0, "band_gap_eV": 1.14, "band_gap_with_spin_orbit_eV": 0.93, "magnetic_order": "antiferromagnetic"}, "notes_on_the_results": {"notes": ["HSE06 with spin–orbit coupling isn't set up here for magnets. The change that the coupling makes in r²SCAN+rVV10 would leave a gap of 3.00 eV, but what it does to this partly filled shell there needn't hold in HSE06.", "The remaining notes are on the crystal's structure and ground state.", "The ground state's moments on protactinium are the spins alone, without the orbital moments that spin–orbit coupling brings. The real moments on protactinium, and their order, may be quite different, or they may vanish.", "The spins lie 8.4 Å or more apart and hardly couple, so they would be paramagnetic at all but the lowest temperatures.", "The ground state's band edges weren't searched for again with spin–orbit coupling, so its gap with that may be too wide."]}, "run_times": {"this_property": ["HSE06 single point with band energies, 2 runs (18 atoms, 4 k-points, bands at 3 k-points, spin-polarised): 3.6 to 4.8 min each on 32 vCPUs (Intel Xeon).", "PBEsol+U single point, 2 runs (18 atoms, 4 k-points, spin-polarised): 24 to 29 s each on 4 vCPUs (Intel Xeon).", "PBEsol+U search for the lowest filling of the orbitals (18 atoms, 4 k-points, spin-polarised, light settings): 18 s on 4 vCPUs (Intel Xeon).", "Together these used 4.5 vCPU-hours."]}}